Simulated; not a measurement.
{"formula": "Ti3ZnGa4", "space_group": "Pmna", "property": "magnetic ground state among collinear orders", "method": {"name": "r²SCAN", "program": "dft", "known_error": "On metals with no moment on V to Ni or in an f shell in our tests, it told rightly whether a magnet has a net moment or is an antiferromagnet in 4 of 7, gave moments to 7 of 18 that have no magnetic order, and made weak magnets' moments several times too large. Its competing phases and elements may have used any of our builds. Put on one zero, their energies agreed within 0.13 meV per atom in nine of ten, but about one magnetic run in fifty ended in another state."}, "notes": ["The moments are spins alone, and a site's is that within a sphere whose radius is about 0.4 of its atom's shortest bond.", "A label such as Ti1 counts that element's sites, in the structure's order.", "r²SCAN can give a metal moments that are too large, or that the real one lacks, and can choose the wrong order."], "caution": "Some of these results are doubtful; see the notes after them.", "structure": {"cell": {"a": 8.047, "b": 5.519, "c": 5.553}, "sites": [["Ti", "2a", 0, 0, 0], ["Ti", "4g", 0.25, 0.2535, 0.25], ["Zn", "2c", 0.5, 0.5, 0], ["Ga", "2b", 0.5, 0, 0], ["Ga", "2d", 0, 0.5, 0], ["Ga", "4g", 0.25, 0.7599, 0.25]], "relaxed_in": "r²SCAN", "starting_structure": "a calculated one from the Alexandria database"}, "values": {"magnetic_order": "antiferromagnetic", "kind_of_order_is_decided_in_this_method": false, "net_moment_μB_per_formula_unit": 0.0, "site_moments_μB": {"Ti1": [0.75, -0.75], "Ti2": [0.08, -0.08, 0.0]}, "list_of_orders": [{"order": "the ground state's order (spins opposed in half of the Ti1–Ti1 pairs at 4.89 Å, all at 5.52 Å and all at 5.56 Å)", "energy_meV_per_magnetic_atom": -0.7}, {"order": "parallel spins", "energy_meV_per_magnetic_atom": 0}, {"order": "spins opposed in half of the Ti1–Ti1 pairs at 4.89 Å, none at 5.52 Å and all at 5.56 Å", "energy_meV_per_magnetic_atom": 1.4}, {"order": "spins opposed in all of the Ti1–Ti1 pairs at 4.89 Å, none at 5.52 Å and none at 5.56 Å (0.6 μB on Ti)", "energy_meV_per_magnetic_atom": 8.9}]}, "ground_state": {"method": "r²SCAN", "program": "dft", "energy_above_hull_meV_per_atom": 68}, "notes_on_the_results": {"notes": ["By their coarse meshes of k-points, the list's energies can be several meV off.", "The magnetic order is undecided, since the lowest states are too close to rank with confidence. One of them has a net moment of 1.3 μB per formula unit, and the values are for another. Spins are opposed in half of the Ti1–Ti1 pairs at 4.89 Å and in all at 5.52 Å. The spins form (011) layers 2.0 Å apart, two up and two down.", "This is the lowest state found from ten collinear starts. The list's distances and energies, per magnetic atom, are from rougher runs with fewer k-points, on the structure relaxed from parallel spins. With the two compared states relaxed and with the full k-points, this state lies 1.1 meV per magnetic atom below parallel spins. The list leaves out further states, from +10.5 up. The atoms that count as magnetic here are 1/3 of the Ti."]}}